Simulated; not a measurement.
{"formula": "TlHgICl2", "space_group": "P2_1/m", "property": "refractive index and optical absorption", "method": {"name": "r²SCAN+rVV10 by independent particles, moved to HSE06's gap, without excitons, local fields, phonons or spin–orbit coupling", "program": "dft", "known_error": "In our tests on 54 crystals with direct gaps over 1.2 eV, it missed the refractive index measured below the gap by 3% on average, while Abbe numbers were about a quarter too high, and absorption near the edge was often only half the measured."}, "notes": ["If p, d or f levels of Tl, Hg and I form a band edge, spin–orbit coupling mixes them, which can brighten a weak or forbidden transition, though not one that parity forbids, and can shrink the spread between polarisations.", "The onsets share the error of HSE06's gap. In our tests on ten halides of Tl or Pb, HSE06 without spin–orbit coupling missed the measured gap by 0.3 eV on average, either way.", "In our tests on five halides of Tl or Pb, HSE06's gap with the coupling was 0.4 to 1.0 eV narrower than the measured one.", "Coordinates of k are in the reciprocal axes of the conventional cell.", "The remaining notes are on the crystal's structure and ground state.", "Without spin–orbit coupling, the gap in r²SCAN+rVV10 of a halide of Tl or Pb is typically about 10% too narrow.", "With spin–orbit coupling a gap in r²SCAN+rVV10 is usually too narrow, so it needn't be nearer the real one than the gap without."], "caution": "Some of these results are doubtful; see the notes after them.", "structure": {"cell": {"a": 7.804, "b": 5.497, "c": 7.15, "beta": 92.52}, "sites": [["Tl", "2e", 0.269, 0.25, 0.2773], ["Hg", "2e", 0.0941, 0.25, 0.7879], ["I", "2e", 0.4327, 0.25, 0.7486], ["Cl", "2e", 0.8567, 0.25, 0.5407], ["Cl", "2e", 0.8761, 0.25, 0.0471]], "relaxed_in": "r²SCAN+rVV10", "starting_structure": "a calculated one from the Alexandria database"}, "values": {"refractive_index_at_long_wavelengths": 2.18, "electronic_permittivity": 4.77, "refractive_index_at_589_nm": 2.29, "refractive_index_at_589_nm_by_polarisation": {"along b": 2.17, "nearly perpendicular to the ab plane": 2.22, "at 4° from a": 2.46}, "birefringence_at_long_wavelengths": 0.238, "birefringence_at_589_nm": 0.289, "abbe_number": 15, "onset_of_direct_absorption_at_1_per_μm_eV": 3.56, "onset_above_band_gap_eV": 0.17, "onset_of_direct_absorption_at_10_per_μm_eV": 3.89, "direct_absorption_at_589_nm_per_μm": 0, "efficiency_of_an_ideal_solar_cell_0.5_μm_thick_by_direct_absorption_percent": 1.0}, "ground_state": {"method": "r²SCAN+rVV10", "program": "dft", "energy_above_hull_meV_per_atom": 40, "magnetic_order": "none"}, "notes_on_the_results": {"notes": ["Every transition is moved up by 0.65 eV, which makes the least direct gap 3.56 eV, as in HSE06. The band gap in HSE06 is 3.40 eV, and without phonons nothing is absorbed between the two.", "The transition across r²SCAN+rVV10's least direct gap, at a point near k = (0, 0.31, 0), is weak: its Kane energy 2|p|²/m is 0.83 eV, as a mean over polarisations. The first transition at that point whose mean Kane energy is 1 eV or more lies 0.48 eV higher.", "Some polarisation reaches 1 per μm at 3.56 eV, and at 3.66 eV all of them do, a spread of 0.09 eV. The first polarisation lies perpendicular to the ab plane and the last nearly perpendicular to the bc plane, 81° apart.", "Up to 11 eV, the mean ε₂, smoothed by 0.1 eV, has peaks of 4.8 at 4.4 eV, 8.0 at 6.4 eV and 4.1 at 9.8 eV.", "Spin–orbit coupling, which is left out, narrows the least direct gap by 0.21 eV, and may move the onsets by as much.", "The remaining notes are on the crystal's structure and ground state.", "The crystal's relaxation moved far from the starting structure.", "The crystal's strongest bonds, judged by their lengths, formed layers before its relaxation, and now form a three-dimensional network."]}, "run_times": {"this_property": ["HSE06 single point with band energies (10 atoms, 48 k-points, bands at 8 k-points): 21 s on 16 vCPUs (AMD EPYC).", "r²SCAN+rVV10 single point with independent-particle optics (10 atoms, 54 k-points, 118 bands, k·p interpolation between the k-points): 1.7 min on 4 vCPUs (Intel Xeon).", "r²SCAN+rVV10 single point with independent-particle optics (10 atoms, 54 k-points, 1 k-point for the optics, 23 empty bands): 52 s on 4 vCPUs (Intel Xeon).", "Together these used 16 vCPU-minutes."]}}